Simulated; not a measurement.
{"material": "Al(001) on NaCl(001) (rock salt structure)", "family": "metal films on oxides and halides", "design": {"metal": "Al(001)", "substrate": "NaCl(001)"}, "interface": "Al(001) on NaCl(001) (rock salt structure)", "metal_structure": "fcc", "model": "A clean film on a clean face, at 0 K. It is strained to a common cell with at least six of its atoms to a layer, and never to a smaller one or a multiple of that, even where the two lattices match, so it usually meets the face at many different sites. The work of adhesion is the work to part them, or twice the metal's surface energy if that is less. The contact angle follows from it by the Young–Dupré equation.", "method": "r²SCAN+rVV10 with PAW, in the DFT code. The learned potential PET-MAD searched for the face's reconstruction and the film's placing, and DFT relaxed the lowest that it found, with the ceramic's lower half held and the film's outer layers rigid. There is no dipole correction. Each material's crystal, the ceramic's surface energy and the metal's were calculated once beforehand, and aren't among this design's timed runs. The crystals are from the DFT code, and a surface energy whose method isn't given above is from the DFT code.", "check_against_measurements": {"summary": "The work of adhesion was compared with published wetting, mostly read at second hand (Harding 1970, Ogino 1973, Li 1992, Gladkikh 2015, and others). Nearly all is of liquid drops, whose works were divided by 0.78, the median ratio of the liquids' measured tensions to the calculated surface energies. On 46 pairs, changes were 0.73 J/m² off, against 0.84 for predicting none, but changes of substrate alone were no better than predicting none, and Fe, Co and Ni on silica came out about 1 J/m² too low. So the least change is supported only for a change of metal. A single contact angle, fitted to all pairs, does better, at 0.60. Pairs that reacted in the laboratory were left out, though some are allowed here, such as Ti on MgO. The angle was not scored, and the height and the barrier are unchecked. Three pairs that were found later, on Y₂O₃ and BaTiO₃, were missed by 0.4 to 0.6 J/m², and leave those figures nearly as they are. Only 16 of the listed crystals were compared, so the rest are unchecked, as are films of Sb, Bi and compounds.", "properties": {"work of adhesion": {"bar": "missed, with an error in a change of 0.73 J/m² where at most 0.45 was allowed, and 73% of signs right where 80% were needed", "least_change_taken_as_resolved": "0.8 J/m²"}}, "failed": {"a work of adhesion's change between two substrates": "an error in a change of 0.68 J/m², against a bar of 0.45 and 0.60 for predicting no change"}}, "work_of_adhesion_J_per_m2": 0.23, "work_to_part_J_per_m2": 0.23, "work_to_part_before_sides_relax_J_per_m2": 0.24, "work_to_part_by_PET_MAD_J_per_m2": 0.06, "given_back_as_sides_relax_J_per_m2": {"film": 0.0, "ceramic": 0.0}, "contact_angle_degrees": 144, "metal_surface_energy_J_per_m2": 1.2, "ceramic_surface_energy_mean_of_both_faces_J_per_m2": 0.27, "first_layer_above_highest_ceramic_atom_angstrom": 3.51, "first_layer_to_nearest_ceramic_atom": {"Al–Na": {"least_angstrom": 3.63, "mean_angstrom": 3.93, "film_atoms": 10, "film_atoms_near_the_least": 7, "near_means_within_angstrom": 0.35}, "Al–Cl": {"least_angstrom": 3.46, "mean_angstrom": 3.9, "film_atoms": 10, "film_atoms_near_the_least": 5, "near_means_within_angstrom": 0.35}}, "in_the_top_angstrom_of_a_cell_of_the_bare_face": "1 Cl and 1 Na", "area_angstrom2": 77.5, "film_principal_strains": [-0.0132, -0.0132], "angle_as_laid_between_film_shortest_in_plane_bond_and_face_shortest_repeat_degrees": 8.1, "k_mesh": [3, 3, 1], "electron_barrier_with_HSE06_edges_eV": 3.19, "ceramic_HSE06_gap_on_its_mesh_eV": 6.65, "barrier_range_over_the_middle_atoms_eV": 0.05, "barrier_definition": "The bulk's HSE06 conduction edge, lined up on the electrostatic potential at the slab's middle atoms, less the slab's r²SCAN+rVV10 Fermi level. The range is the span of those atoms' line-ups. That span is between single sites of a thin, relaxed slab, and isn't the mean's error. In 173 test designs the innermost atoms alone moved the mean by at most about 0.25 eV.", "structure_relaxed_by_PET_MAD": {"cell_angstrom": [[3.937, 7.873, 0.0], [-7.873, 3.937, 0.0], [0.0, 0.0, 26.329]], "elements": ["Na", "Na", "Na", "Na", "Na", "Cl", "Cl", "Cl", "Cl", "Cl", "Na", "Na", "Na", "Na", "Na", "Cl", "Cl", "Cl", "Cl", "Cl", "Na", "Na", "Na", "Na", "Na", "Cl", "Cl", "Cl", "Cl", "Cl", "Al", "Al", "Al", "Al", "Al", "Al", "Al", "Al", "Al", "Al", "Al", "Al", "Al", "Al", "Al", "Al", "Al", "Al", "Al", "Al", "Al", "Al", "Al", "Al", "Al", "Al", "Al", "Al", "Al", "Al", "Al", "Al", "Al", "Al", "Al", "Al", "Al", "Al", "Al", "Al"], "positions_angstrom": [[-1.966, 5.905, 5.595], [-1.966, 9.842, 5.595], [-5.903, 5.905, 5.595], [1.97, 5.905, 5.595], [-1.966, 1.969, 5.595], [-3.935, 3.937, 5.5], [-3.935, 7.873, 5.5], [-7.872, 3.937, 5.5], [0.001, 3.937, 5.5], [0.001, 7.873, 5.5], [-3.937, 3.937, 8.342], [-3.937, 7.873, 8.342], [0.0, 0.0, 8.342], [-0.0, 3.937, 8.342], [-0.0, 7.873, 8.342], [-1.968, 5.905, 8.342], [-1.968, 9.842, 8.342], [-5.905, 5.905, 8.342], [1.968, 5.905, 8.342], [-1.968, 1.968, 8.342], [-1.989, 5.907, 11.12], [-1.986, 9.869, 11.123], [-5.914, 5.918, 11.116], [1.972, 5.907, 11.124], [-1.966, 1.995, 11.122], [-3.944, 3.942, 11.161], [-3.934, 7.885, 11.169], [-7.891, 3.949, 11.174], [-0.008, 3.963, 11.176], [-0.006, 7.89, 11.285], [-4.37, 17.012, 14.665], [-4.777, 14.254, 14.709], [-5.184, 11.504, 14.673], [-1.617, 16.622, 14.706], [-7.123, 17.388, 14.705], [-7.534, 14.625, 14.681], [-7.929, 11.885, 14.485], [-2.011, 13.856, 14.735], [-10.292, 15.032, 14.708], [-6.734, 20.15, 14.659], [-2.811, 18.204, 16.751], [-3.197, 15.443, 16.77], [-3.601, 12.68, 16.772], [-3.99, 9.924, 16.768], [-5.547, 18.587, 16.748], [-5.952, 15.829, 16.77], [-6.366, 13.069, 16.756], [-8.306, 18.979, 16.768], [-8.709, 16.214, 16.773], [-9.106, 13.449, 16.753], [-4.381, 17.02, 18.835], [-4.774, 14.264, 18.835], [-5.168, 11.508, 18.835], [-1.625, 16.626, 18.835], [-7.136, 17.413, 18.835], [-7.53, 14.658, 18.835], [-7.924, 11.902, 18.835], [-2.019, 13.87, 18.835], [-10.286, 15.051, 18.835], [-6.743, 20.169, 18.835], [-2.806, 18.2, 20.829], [-3.2, 15.445, 20.829], [-3.593, 12.689, 20.829], [-3.987, 9.934, 20.829], [-5.562, 18.594, 20.829], [-5.955, 15.839, 20.829], [-6.349, 13.083, 20.829], [-8.317, 18.988, 20.829], [-8.711, 16.232, 20.829], [-9.105, 13.477, 20.829]]}, "structure_relaxed_by_DFT": {"cell_angstrom": [[3.937, 7.873, 0.0], [-7.873, 3.937, 0.0], [0.0, 0.0, 26.329]], "elements": ["Na", "Na", "Na", "Na", "Na", "Cl", "Cl", "Cl", "Cl", "Cl", "Na", "Na", "Na", "Na", "Na", "Cl", "Cl", "Cl", "Cl", "Cl", "Na", "Na", "Na", "Na", "Na", "Cl", "Cl", "Cl", "Cl", "Cl", "Al", "Al", "Al", "Al", "Al", "Al", "Al", "Al", "Al", "Al", "Al", "Al", "Al", "Al", "Al", "Al", "Al", "Al", "Al", "Al", "Al", "Al", "Al", "Al", "Al", "Al", "Al", "Al", "Al", "Al", "Al", "Al", "Al", "Al", "Al", "Al", "Al", "Al", "Al", "Al"], "positions_angstrom": [[-1.966, 5.905, 5.595], [-1.966, 9.842, 5.595], [-5.903, 5.905, 5.595], [1.97, 5.905, 5.595], [-1.966, 1.969, 5.595], [-3.935, 3.937, 5.5], [-3.935, 7.873, 5.5], [-7.872, 3.937, 5.5], [0.001, 3.937, 5.5], [0.001, 7.873, 5.5], [-3.937, 3.937, 8.342], [-3.937, 7.873, 8.342], [0.0, 0.0, 8.342], [0.0, 3.937, 8.342], [0.0, 7.873, 8.342], [-1.968, 5.905, 8.342], [-1.968, 9.842, 8.342], [-5.905, 5.905, 8.342], [1.968, 5.905, 8.342], [-1.968, 1.968, 8.342], [-1.972, 5.904, 11.104], [-1.971, 9.846, 11.105], [-5.904, 5.906, 11.097], [1.97, 5.903, 11.104], [-1.965, 1.971, 11.104], [-3.935, 3.931, 11.141], [-3.931, 7.876, 11.138], [-7.878, 3.937, 11.138], [-0.002, 3.943, 11.14], [-0.001, 7.876, 11.184], [-4.385, 17.01, 14.693], [-4.777, 14.245, 14.709], [-5.171, 11.49, 14.69], [-1.629, 16.617, 14.713], [-7.13, 17.405, 14.708], [-7.523, 14.64, 14.686], [-7.923, 11.89, 14.639], [-2.016, 13.857, 14.73], [-10.278, 15.035, 14.707], [-6.737, 20.163, 14.69], [-2.805, 18.191, 16.753], [-3.198, 15.434, 16.756], [-3.594, 12.677, 16.756], [-3.986, 9.921, 16.756], [-5.557, 18.582, 16.753], [-5.954, 15.826, 16.755], [-6.351, 13.07, 16.753], [-8.314, 18.974, 16.756], [-8.71, 16.218, 16.756], [-9.103, 13.461, 16.753], [-4.379, 17.007, 18.783], [-4.773, 14.251, 18.783], [-5.167, 11.496, 18.783], [-1.624, 16.613, 18.783], [-7.135, 17.4, 18.783], [-7.529, 14.645, 18.783], [-7.922, 11.889, 18.783], [-2.017, 13.858, 18.783], [-10.284, 15.038, 18.783], [-6.741, 20.156, 18.783], [-2.805, 18.188, 20.778], [-3.198, 15.432, 20.778], [-3.592, 12.677, 20.778], [-3.986, 9.921, 20.778], [-5.56, 18.582, 20.778], [-5.954, 15.826, 20.778], [-6.348, 13.07, 20.778], [-8.316, 18.975, 20.778], [-8.71, 16.22, 20.778], [-9.103, 13.464, 20.778]]}, "run_times": ["search of a film's placings with PET-MAD (70 atoms): 96 s on 16 vCPUs (AMD EPYC).", "r²SCAN+rVV10 relaxation of a slab, 5 runs (30 to 70 atoms): 30 to 76 s each on 16 vCPUs (AMD EPYC, Intel Xeon).", "r²SCAN+rVV10 relaxation of a joined cell (70 atoms): 100 s on 16 vCPUs (Intel Xeon).", "r²SCAN+rVV10 relaxation of a bare slab, 2 runs (30 atoms): 25 to 43 s each on 16 vCPUs (Intel Xeon).", "r²SCAN+rVV10 relaxation of a bare film in the DFT code, 2 runs (40 atoms): 25 to 66 s each on 16 vCPUs (AMD EPYC, Intel Xeon).", "r²SCAN+rVV10 single point of a crystal (2 atoms): 5 s on 16 vCPUs (Intel Xeon).", "HSE06 single point of a crystal (2 atoms): 12 s on 16 vCPUs (Intel Xeon).", "r²SCAN+rVV10 single point of a joined cell (70 atoms): 46 s on 16 vCPUs (Intel Xeon)."]}